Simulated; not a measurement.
{"formula": "Ba2ZrS4", "space_group": "I4/mmm", "property": "the band gap in LAK, TASK, mTASK or HLE17, semilocal stand-ins for a hybrid", "method": {"name": "a meta-GGA made for gaps, starting from the crystal as relaxed in r²SCAN+rVV10", "program": "VASP 6.6.1", "settings": {"functional": "HLE17"}, "run_in": "HLE17", "in_general": "Each meta-GGA is self-consistent on the ground state's structure and magnetic order, without spin–orbit coupling. Against measured gaps, our mean signed errors for s–p semiconductors and for insulators over 4.5 eV were: TASK +0.1 and −0.5 eV, mTASK +0.4 and +0.5, LAK −0.2 and −2.4, HLE17 −0.3 and −1.7, and r²SCAN −0.6 and −2.5. All were low for oxides with empty d shells, and TASK averaged −0.7 in oxides and fluorides. VASP gives the levels, and our own scripts find the band edges. Any check in GPAW calls Libxc through a wrapper of our own for LAK and HLE17, and makes some of its PAW files afresh.", "caveats": ["HLE17's authors scaled its exchange and correlation empirically, partly to match semiconductors' measured band gaps, and this crystal may have been among those used."]}, "values": {"band_gap_in_HLE17_in_eV": 0.92, "excess_of_the_least_direct_gap_over_the_band_gap_in_HLE17_in_eV": 0.2}, "structure": {"cell": {"a": 4.959, "c": 15.761}, "sites": [["Ba", "4e", 0, 0, 0.3582], ["Zr", "2a", 0, 0, 0], ["S", "4c", 0, 0.5, 0], ["S", "4e", 0, 0, 0.1636]], "relaxed_in": "r²SCAN+rVV10", "starting_structure": "a calculated one from the Materials Project"}, "notes_on_the_results": {"notes": ["Band gap in HLE17, by VASP, on the structure that r²SCAN+rVV10 gave: 0.92 eV, indirect, from the zone-boundary point k = (0.5, 0.5, 0) to Γ. The least direct gap is 1.13 eV, at Γ. Here k is in the reciprocal axes of the conventional cell.", "Band gap in r²SCAN+rVV10 itself, by our DFT code in the ground state: 0.89 eV, indirect, from the zone-boundary point k = (0.5, 0.5, 0) to Γ."]}, "run_times": {"this_calculation": ["VASP, HLE17 ground state and band-edge search (7 atoms, 100 k-points): 2.0 min on 16 vCPUs (AMD EPYC)."]}}